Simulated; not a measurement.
{"formula": "Zn3AsI3", "space_group": "Pm", "property": "effective masses", "method": {"name": "r²SCAN+rVV10 without spin–orbit coupling or phonons, as the bare bands' conductivity masses, averaged over each edge's carriers at 300 K", "program": "The DFT code and BoltzTraP2 26.3.1", "known_error": "In our tests against HSE06 with spin–orbit coupling, r²SCAN's mean masses were 8% off for the electrons of 12 semiconductors and 13% off for the holes of nine, which were mostly too light."}, "notes": ["A carrier's mass is the harmonic mean over directions.", "The distance to the next band is the least at one k-point, among the states within 0.1 eV of the edge.", "Spin–orbit coupling on its heavy atoms can change the masses markedly.", "The remaining notes are on the crystal's structure and ground state.", "The gap in r²SCAN+rVV10 is typically 20 to 30% too narrow, by our tests."], "values": {"electron_mass_mₑ": 0.18, "electron_masses_by_direction_mₑ": {"along b": 0.16, "at 3° from the normal to the ab plane": 0.17, "at 3° from a": 0.23}, "electron_density_of_states_mass_mₑ": 0.18, "effective_density_of_conduction_states_at_300_K_per_cm3": 1.9e+18, "conduction_bottom_at": "Γ", "distance_to_the_next_conduction_band_eV": 0.51, "hole_mass_mₑ": 0.47, "hole_masses_by_direction_mₑ": {"along b": 0.18, "at 13° from a": 2.0, "at 13° from the normal to the ab plane": 2.3}, "hole_density_of_states_mass_mₑ": 0.87, "effective_density_of_valence_states_at_300_K_per_cm3": 2e+19, "valence_top_at": "Γ", "distance_to_the_next_valence_band_eV": 0.14}, "structure": {"cell": {"a": 6.934, "b": 4.19, "c": 7.312, "beta": 90.12}, "sites": [["Zn", "1a", 0, 0, 0], ["Zn", "1a", 0.4688, 0, 0.7313], ["Zn", "1b", 0.0285, 0.5, 0.5795], ["As", "1a", 0.1281, 0, 0.7004], ["I", "1a", 0.6268, 0, 0.056], ["I", "1b", 0.1311, 0.5, 0.2069], ["I", "1b", 0.6295, 0.5, 0.5436]], "relaxed_in": "r²SCAN+rVV10", "starting_structure": "a calculated one, made by putting other elements into a structure from the Materials Project or the Crystallography Open Database and relaxing it with the learned potential PET-OMat"}, "ground_state": {"method": "r²SCAN+rVV10", "program": "dft", "energy_above_hull_meV_per_atom": 0, "magnetic_order": "none"}, "run_times": {"this_property": ["r²SCAN+rVV10 single point with band energies (7 atoms, 48 k-points, bands at 72 k-points): 33 s on 4 vCPUs (Intel Xeon).", "r²SCAN+rVV10 single point with band energies, 5 runs (7 atoms, 48 k-points): from 7 s (bands at 175 k-points) to 14 s (bands at 254 k-points) on 16 vCPUs, summing to 51 s.", "BoltzTraP2, band interpolation and Boltzmann transport (7 atoms, 4 bands, 656 irreducible k-points): 26 s on 4 vCPUs (AMD EPYC).", "Together these used 18 vCPU-minutes."]}}